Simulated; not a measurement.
{"fragment": "Ta(CH3OH)(CH3O)4N", "formula": "TaC5H16NO5", "face": "ε-TaN(10-11)", "about": "Part of a network of reactions for the thermal atomic layer deposition of TaN on itself. The slab was cut from the crystal at rev-vdW-DF2's lattice (a = 5.210, c = 2.913 Å), and is 9.2 Å thick, with its lowest 58% of atoms held and N outermost. In rev-vdW-DF2 it had the lowest surface energy of 12 endings with the film's own formula, of 4 low-index faces that aren't polar, each in its smallest cell. In rev-vdW-DF2's tests of this slab with Cl, CO and an adatom, a finer k-mesh than the energies' moved an energy of adsorption by up to 0.02 eV (0.7%), a wider cell (where the site was the same) by 0.006 eV (0.3%), and more held layers by 0.03 eV (1.1%), where the percentages are of those energies' mean size. Vibrations are taken on a rigid slab, so by the reduced mass the stretch of a bond to one of its N, other than H's, can be a quarter or more too low. The film is taken to be this form of the crystal, though it may grow in another, or be amorphous.", "method": "Plane-wave PAW DFT. rev-vdW-DF2 made the structures and vibrations, from starts that learned potentials proposed, and r²SCAN+rVV10, optB88-vdW and RPBE are single points on those structures. optB88-vdW is close kin to rev-vdW-DF2, so their agreement shows little, and RPBE has no dispersion, so it binds large fragments too weakly. A star marks what is adsorbed. Each fragment is alone in its cell on a clean face, where a film that grows is crowded and rough. Energies are electronic, with no zero-point energy unless they say so. The slab is Ta84N84, with its lowest 98 atoms held, in a cell of 1.96 nm² by 27.5 Å, with a dipole correction. Its k-mesh is 2×2 shifted for structures and 2×2 shifted for energies, which are extrapolated from a Gaussian smearing of 0.2 eV. Each energy had a search for lower electronic states. rev-vdW-DF2's also tested for a magnet, and the other methods have spin only where it found one. Free molecules and solids were relaxed in rev-vdW-DF2 too, in cells and meshes of their own, and each method has one cutoff for them and the slab. Atoms count as bonded within 1.22 times the sum of their covalent radii plus 0.1 Å, and hollows of different stacking aren't told apart. Wavenumbers are with the slab held still, so by the reduced mass the stretch of a bond to one of its atoms is too low, by up to about half where that atom is much the lighter.", "search": "The learned potential PET-MAD relaxed 112 starts, which were made by docking it at random sites. It then tried 96 changes to the lowest. Another learned potential relaxed 144 more starts. DFT relaxed 5 of the proposed structures. Its state came from none of those searches' starts, but from a second search or a saddle's descent.", "known_errors": ["Against 9 binding energies of H, O and small molecules on Ru, Rh and Ir, derived from measurements, the mean absolute error was 0.33 eV (29% of the mean size) in rev-vdW-DF2, 0.49 (43%) in r²SCAN+rVV10, 0.33 (29%) in optB88-vdW and 0.29 (25%) in RPBE. In rev-vdW-DF2, all of them were too strong. RPBE's error is mostly that of NH₃ and two alkanes, which it binds too weakly or not at all. In rev-vdW-DF2, 7 differences between them of over 0.2 eV (0.61 on average) were 25% off, and 100% had the right sign. So rev-vdW-DF2 missed our pass mark (0.2 eV and 25%, with differences under 50% off and 85% right in sign). Trends between faces are barely tested. No measured case had a halogen, a precursor or a large ligand, or was on Mo or a compound.", "In all 26 whole reactions that were checked against tabulated enthalpies (of metal halides, carbonyls and RuO₄), all four methods put the way from the gaseous precursor to the film too far uphill, by a mean 1.6 to 1.9 eV a molecule (47% to 57% of the mean size). Their spread doesn't show this error, and how it's shared among the steps is unknown.", "A random 75 early fragments were searched again, about three times as hard and from another seed. In rev-vdW-DF2 that found a state over 0.1 eV lower (3% of a mean formation energy) in 6 of them, by at most 0.8 eV. The larger ones among them had had about 50 to 65 starts on PET-MAD, where later ones have 112."], "first_starts_that_became_something_else_on_PET-MAD": {"Ta(CH3OH)(CH3O)3N* + CH3O*": 24, "Ta(CH3O)4N* + CH3OH*": 15, "Ta(CH3O)3N* + CH3OH* + CH3O*": 15, "Ta(CH3OH)(CH3O)2N* + 2 CH3O*": 7, "others": 19}, "formation_energy_eV": {"reaction": "Ta(solid) + 5 CH4(g) + 5 H2O(g) + NH3(g) → Ta(CH3OH)(CH3O)4N* + 8.5 H2(g)", "rev-vdW-DF2": -2.63, "r²SCAN+rVV10": -2.88, "optB88-vdW": -3.4, "RPBE": 1.76, "range": "5.16 eV, 193% of their mean size (0.77 eV without RPBE)", "signs": "differ, but only by RPBE's"}, "in_rev-vdW-DF2": {"bonded": "Ta to 4 Ta; O to 1 Ta (×3); N to 2 Ta", "bonds_to_the_slab_Å": {"Ta1–Ta(s)": [3.18, 3.26, 3.29, 3.39], "O12–Ta(s)": [2.17], "O22–Ta(s)": [2.12], "O27–Ta(s)": [2.1], "N28–Ta(s)": [2.03, 2.1]}, "own_bonds_Å": {"Ta1–O6": 2.22, "C2–O6": 1.44, "Ta1–O12": 2.03, "C8–O12": 1.44, "Ta1–O17": 1.94, "C13–O17": 1.42, "Ta1–O22": 2.22, "C18–O22": 1.43, "Ta1–O27": 2.18, "C23–O27": 1.44, "Ta1–N28": 1.9}, "bader_charge_e": -1.36, "bader_charges_e": {"Ta1": 2.52, "C2": 0.46, "O6": -1.11, "C8": 0.46, "O12": -1.16, "C13": 0.51, "O17": -1.1, "C18": 0.47, "O22": -1.16, "C23": 0.46, "O27": -1.17, "N28": -1.44}, "work_function_eV": {"clean": 4.27, "with_it": 3.54}, "d_band_centre_of_the_bonded_atoms_when_clean_eV": 0.9, "largest_move_of_a_slab_atom_Å": 0.2, "wavenumbers_cm-1": "57 74 80 86 94 110 113 120 133 141 150 156 164 176 186 192 212 223 233 242 244 249 255 288 298 310 326 350 368 417 443 471 505 518 580 770 871 972 989 998 1025 1049 1118 1128 1129 1134 1135 1140 1141 1145 1153 1156 1398 1402 1407 1414 1419 1422 1424 1431 1433 1439 1441 1445 1446 1451 1454 1464 2375 2903 2912 2915 2919 2943 2960 2979 2980 2989 2995 2999 3009 3011 3022 3040", "poses_and_their_eV_above_it_on_the_structures_mesh": [["Ta to 4 Ta; O to 1 Ta (×3); N to 2 Ta", 0.0], ["Ta to 1 N and 2 Ta; O to 1 Ta (×2); N to 2 Ta", 0.39], ["Ta to 4 Ta; O to 1 Ta (×3); N to 2 Ta", 0.46]], "structure_Å": "Ta1 0.00 0.00 1.70; C2 2.80 0.22 3.34; H3 3.34 -0.63 2.90; H4 2.17 -0.13 4.17; H5 3.52 0.97 3.71; O6 1.95 0.84 2.36; H7 2.41 0.74 1.43; C8 -1.93 -2.37 2.41; H9 -1.51 -2.16 3.40; H10 -3.00 -2.12 2.39; H11 -1.81 -3.44 2.17; O12 -1.22 -1.60 1.43; C13 -0.50 1.21 4.46; H14 -0.93 0.89 5.42; H15 -1.17 1.96 4.00; H16 0.48 1.69 4.64; O17 -0.35 0.08 3.61; C18 -3.17 0.76 2.22; H19 -2.93 0.38 3.23; H20 -3.76 0.00 1.68; H21 -3.76 1.68 2.31; O22 -1.95 1.03 1.53; C23 1.27 -2.83 2.40; H24 0.94 -2.53 3.41; H25 0.55 -3.53 1.96; H26 2.26 -3.32 2.47; O27 1.41 -1.66 1.58; N28 0.17 1.47 0.52; Ta(s) 1.08 0.97 -1.22; Ta(s) -1.42 -1.47 -0.73; Ta(s) -1.67 1.92 -0.38; Ta(s) 1.94 -1.76 -0.46"}, "doubts": ["Some of these results are doubtful; see the notes after them."], "notes_on_the_results": {"doubts": ["In DFT 1 of its 5 starts didn't stay whole, and the lowest of those became Ta(CH3O)4N* + CH3OH*, so this minimum may be a high and short-lived one, whose energy is no guide to how strongly the face binds it."]}, "run_times": ["a search for a fragment's poses with the learned potential PET-MAD (196 atoms): 2,335 s on 16 vCPUs (AMD EPYC).", "relaxations with a learned potential, and not DFT (196 atoms): 70 s on one shared H100.", "rev-vdW-DF2 relaxation of a slab, 6 runs (168 to 196 atoms): 202 to 3,626 s each on 16 vCPUs (AMD EPYC, Intel Xeon).", "a run of the DFT code that needed more memory, 2 runs (168 to 196 atoms): 312 to 942 s each on 16 vCPUs (AMD EPYC, Intel Xeon).", "rev-vdW-DF2 single point on a slab, with a search for lower electronic states, 2 runs (168 to 196 atoms): 890 to 1,521 s each on 32 vCPUs (AMD EPYC, Intel Xeon).", "r²SCAN+rVV10 single point on a slab, with a search for lower electronic states, 2 runs (168 to 196 atoms): 537 to 1,000 s each on 16 vCPUs (AMD EPYC, Intel Xeon).", "optB88-vdW single point on a slab, with a search for lower electronic states, 2 runs (168 to 196 atoms): 264 to 496 s each on 16 vCPUs (Intel Xeon).", "RPBE single point on a slab, with a search for lower electronic states, 2 runs (168 to 196 atoms): 240 to 431 s each on 16 vCPUs (Intel Xeon).", "rev-vdW-DF2 single point on a slab, with a search for lower electronic states (168 atoms): 192 s on 16 vCPUs (AMD EPYC).", "rev-vdW-DF2 force constants of an adsorbate by finite differences in the DFT code, 5 runs (196 atoms): 3,168 to 7,993 s each on 16 vCPUs (AMD EPYC, Intel Xeon)."]}